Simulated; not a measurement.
{"formula": "AcSnRuO6", "space_group": "P-31c", "property": "refractive index and optical absorption", "method": {"name": "r²SCAN by independent particles, moved to HSE06's gap, without excitons, local fields, phonons or spin–orbit coupling", "program": "dft", "known_error": "We have no test on magnets, and in our tests on 54 other crystals with direct gaps over 1.2 eV, it missed the refractive index measured below the gap by 3% on average."}, "notes": ["In a magnet one shift for all transitions is crude, and those within an ion's own shell, which colour many such crystals, are missing. Its magnetic order, with its orbitals, has less symmetry than the given structure, and so adds to any difference between polarisations. Domains, or warmth, would average that part out.", "Spin–orbit coupling, which is left out, may change the gap and this spectrum.", "The onsets share the error of HSE06's gap. In our one test on a magnet of a 4d or 5d metal HSE06's gap was about 2 eV wider than the measured one, and in 44 magnetic insulators of 3d metals it missed by 0.7 eV on average.", "The remaining notes are on the crystal's structure and ground state.", "The magnetic orders were compared without spin–orbit coupling, which is strong on Ru, and can change which is lowest.", "r²SCAN can choose the wrong magnetic order, or give one to a crystal that really has none."], "caution": "Some of these results are doubtful; see the notes after them.", "values": {"refractive_index_at_long_wavelengths": 2.16, "electronic_permittivity": 4.68, "refractive_index_at_589_nm": 2.28, "refractive_index_at_589_nm_by_polarisation": {"across c": 2.32, "along c": 2.21}, "birefringence_at_long_wavelengths": 0.094, "birefringence_at_589_nm": 0.129, "abbe_number": 10, "onset_of_direct_absorption_at_1_per_μm_eV": 2.89, "onset_above_band_gap_eV": 0.21, "onset_of_direct_absorption_at_10_per_μm_eV": 3.16, "direct_absorption_at_589_nm_per_μm": 0, "efficiency_of_an_ideal_solar_cell_0.5_μm_thick_by_direct_absorption_percent": 5.5}, "structure": {"cell": {"a": 5.326, "c": 10.699}, "sites": [["Ac", "2b", 0, 0, 0], ["Sn", "2c", "1/3", "2/3", 0.25], ["Ru", "2d", "2/3", "1/3", 0.25], ["O", "12i", 0.0153, 0.3817, 0.6464]], "relaxed_in": "r²SCAN", "starting_structure": "a calculated one from the Alexandria database"}, "ground_state": {"method": "r²SCAN", "program": "dft", "energy_above_hull_meV_per_atom": 0, "magnetic_order": "antiferromagnetic"}, "notes_on_the_results": {"notes": ["Every transition is moved up by 1.33 eV, which makes the least direct gap 2.85 eV, as in HSE06. The band gap in HSE06 is 2.68 eV, and without phonons nothing is absorbed between the two.", "The transition across r²SCAN's least direct gap is forbidden or nearly so: its Kane energy 2|p|²/m is under 0.01 eV. No transition at that point up to 3.0 eV higher has a mean Kane energy of 1 eV.", "The polarisations' onsets lie close together: their spread, from where one reaches 1 per μm to where all do, is 0.02 eV.", "Up to 10 eV, the mean ε₂, smoothed by 0.1 eV, has peaks of 3.0 at 3.3 eV, 4.3 at 4.4 eV, 5.4 at 7.4 eV and 5.6 at 8.2 eV.", "Sunlight (AM1.5G) offers 4.2 mA/cm² above the band gap of 2.68 eV, of which a film 500 nm thick on a mirror, with no reflection at its front, absorbs 2.5 by direct transitions. With only the radiative loss of a perfect absorber with that gap, a film's efficiency would be 5.5%.", "The order of its spins splits polarisations that the given structure makes alike, so the spread of the onsets is unsure, and the birefringence may owe something to that order.", "The remaining notes are on the crystal's structure and ground state.", "Without a U, the gap in r²SCAN of a compound with moments on an open d shell can be several times too narrow."]}, "run_times": {"this_property": ["HSE06 single point with band energies (36 atoms, 8 k-points, bands at 3 k-points, spin-polarised): 41 s on 32 vCPUs (AMD EPYC).", "r²SCAN single point with independent-particle optics, 2 runs (36 atoms, 96 k-points, spin-polarised): 3.2 min (1 k-point for the optics, 120 empty bands) and 2.4 h (179 empty bands, k·p interpolation between the k-points) on 16 vCPUs (Intel Xeon).", "Together these used 40 vCPU-hours."]}}